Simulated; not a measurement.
{"formula": "LiI", "space_group": "Fm-3m", "property": "band gap under pressure", "method": {"name": "r²SCAN+rVV10, from cells of slightly less and more volume with the shape and atoms relaxed, at 0 K", "program": "dft", "known_error": "In our tests of r²SCAN on nine mostly stiff crystals without moments, the gap's dE/d ln V was on average 1.0 eV from the measured one and its dE/dP 7 meV per GPa, though a soft crystal's error per GPa can be many times that."}, "notes": ["The slopes leave out spin–orbit coupling, which can change them.", "The remaining notes are on the crystal's structure and ground state.", "The gap of a halide in r²SCAN+rVV10 is typically 25 to 35% too narrow, by our tests.", "With spin–orbit coupling a gap in r²SCAN+rVV10 is usually too narrow, so it needn't be nearer the real one than the gap without."], "caution": "Some of these results are doubtful; see the notes after them.", "structure": {"cell": {"a": 5.965}, "sites": [["Li", "4a", 0, 0, 0], ["I", "4b", 0.5, 0.5, 0.5]], "relaxed_in": "r²SCAN+rVV10", "starting_structure": "a measured one from the Crystallography Open Database"}, "values": {"gap_slope_with_pressure_meV_per_GPa": 4.1, "gap_slope_with_log_volume_eV": -0.09, "least_direct_gap_slope_with_log_volume_eV": -4.71, "hydrostatic_bulk_modulus_GPa": 22.7}, "measured": ["Measured: bulk modulus 19.16 GPa (rock salt, single crystal, 295 K, adiabatic, ultrasonic pulse).", "Measured: bulk modulus 16.84 GPa (NaCl structure, Murnaghan fit to 45 kbar, piston displacement compression).", "Measured: bulk modulus 17.3 GPa (ultrasonic)."], "ground_state": {"method": "r²SCAN+rVV10", "program": "dft", "energy_above_hull_meV_per_atom": 0, "band_gap_eV": 4.96, "band_gap_with_spin_orbit_eV": 4.62, "magnetic_order": "none"}, "notes_on_the_results": {"notes": ["With 2% less and more volume (steps of 0.02 in ln V), and the shape and atoms relaxed, the pressure changes by +0.47 and −0.43 GPa, which is a bulk modulus of 22.7 GPa.", "The r²SCAN+rVV10 gap changes by +2 meV when squeezed and by −2 meV when stretched, so dE/d ln V is −0.09 eV and dE/dP is 4.1 meV per GPa.", "The least direct gap changes by +96 meV when squeezed and by −93 meV when stretched, so its dE/d ln V is −4.71 eV and its dE/dP is 207.8 meV per GPa.", "A slope of under 1 eV in the volume is within the method's error, so even its sign is unsure."]}, "run_times": {"this_property": ["r²SCAN+rVV10 relaxation in a fixed cell, 3 runs (2 atoms, 9×9×9 k-mesh, 1 step): 5 to 6 s each on 4 vCPUs (AMD EPYC), summing to 16 s.", "r²SCAN+rVV10 single point with band energies, 3 runs (2 atoms, 6×6×6 k-mesh, bands at 35 k-points): 4 to 5 s each on 4 vCPUs (AMD EPYC), summing to 13 s.", "Together these used 1.9 vCPU-minutes."]}}